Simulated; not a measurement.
{"series": "An insertion into one of a surface atom's bonds (the etchant: CF₂; the surface: Si(100)-(2×1), with one Cl on each dimer atom; the site: 1; the atom's end groups: Cl; the atom's bonds to the solid: 3; the kind of bond: one to the solid)", "what_changes": "the bond", "about": "These values are gathered from the members' own records, and the series may have further members that aren't given here. A pair of members is compared in the methods that have both. The methods disagree on it if two put it in opposite orders, each by more than any stated margin, and it's otherwise too close to tell if one is within that margin. Signs are counted likewise. A percentage is null where the mean size is within the margin. Agreement between methods doesn't show that they're right.", "quantities": [{"quantity": "the adsorption energy, in eV", "methods_and_checks": ["Plane-wave PAW DFT on slabs in VASP 6.6.1, with no zero-point terms. A learned potential proposed the structures, r²SCAN+rVV10 converged them, and any other method is a single point on those. Where 17 saddles from the same search were set against experiments, mostly for small molecules on silicon and metals, r²SCAN+rVV10's energy from the gas was off by 0.38 eV on average (70% of their mean size), and too low in 16. Against seven measured activation energies of eliminations from silanes, halodisilanes and germanes in the gas, r²SCAN+rVV10 with zero-point terms was off by 0.18 eV on average (8%), and missed our mark on the changes between like reactions (0.28 eV off, or about 100% of their mean size). On those molecules ωB97M-V (7%) and CCSD(T) (5%) met our marks. These checks, and any counts of repeated searches, are from calculations in our DFT code, another code. The quickest 26 of 28 steps that were searched afresh in both codes had the same sort of outcome, though in one a search found only a part of the path. Their r²SCAN+rVV10 barriers and other energies differed by a mean 0.018 eV (under 2%), and by at most 0.05 eV but for two reaction energies (0.13 and 0.28 eV), whose searches probably found different products. The other 2 weren't compared. RPBE has no dispersion term, so can put a state that dispersion binds, as it does a large adsorbed molecule, far too high. The methods' agreement is therefore also counted without it."], "members": [{"member": "to *Si (a back bond)", "r²SCAN+rVV10": -0.11, "HSE06-D3(BJ)": -0.1, "rev-vdW-DF2": -0.1, "RPBE": 0.06}, {"member": "to *SiCl (a dimer bond)", "r²SCAN+rVV10": -0.13, "HSE06-D3(BJ)": -0.1, "rev-vdW-DF2": -0.11, "RPBE": 0.08}], "agreement": {"margin": 0.03, "all methods but RPBE": {"on_each_member's_sign": {"agree": 2, "disagree": 0}, "on_each_pair's_order": {"agree": 0, "disagree": 0, "too_close_to_tell": 1}}, "all methods": {"on_each_member's_sign": {"agree": 0, "disagree": 2}, "on_each_pair's_order": {"agree": 0, "disagree": 0, "too_close_to_tell": 1}}, "HSE06-D3(BJ) against r²SCAN+rVV10": {"on_each_member's_sign": {"agree": 2, "disagree": 0}, "on_each_pair's_order": {"agree": 0, "disagree": 0, "too_close_to_tell": 1}, "mean_difference": 0.02, "mean_absolute_difference_as_percent_of_the_mean_size": 16.7, "mean_absolute_difference_in_changes_between_members_as_percent_of_their_mean_size": null}, "rev-vdW-DF2 against r²SCAN+rVV10": {"on_each_member's_sign": {"agree": 2, "disagree": 0}, "on_each_pair's_order": {"agree": 0, "disagree": 0, "too_close_to_tell": 1}, "mean_difference": 0.015, "mean_absolute_difference_as_percent_of_the_mean_size": 12.5, "mean_absolute_difference_in_changes_between_members_as_percent_of_their_mean_size": null}, "RPBE against r²SCAN+rVV10": {"on_each_member's_sign": {"agree": 0, "disagree": 2}, "on_each_pair's_order": {"agree": 0, "disagree": 0, "too_close_to_tell": 1}, "mean_difference": 0.19, "mean_absolute_difference_as_percent_of_the_mean_size": 158.3, "mean_absolute_difference_in_changes_between_members_as_percent_of_their_mean_size": null}}}, {"quantity": "the reaction energy, in eV", "methods_and_checks": ["Plane-wave PAW DFT on slabs in VASP 6.6.1, with no zero-point terms. A learned potential proposed the structures, r²SCAN+rVV10 converged them, and any other method is a single point on those. Where 17 saddles from the same search were set against experiments, mostly for small molecules on silicon and metals, r²SCAN+rVV10's energy from the gas was off by 0.38 eV on average (70% of their mean size), and too low in 16. Against seven measured activation energies of eliminations from silanes, halodisilanes and germanes in the gas, r²SCAN+rVV10 with zero-point terms was off by 0.18 eV on average (8%), and missed our mark on the changes between like reactions (0.28 eV off, or about 100% of their mean size). On those molecules ωB97M-V (7%) and CCSD(T) (5%) met our marks. These checks, and any counts of repeated searches, are from calculations in our DFT code, another code. The quickest 26 of 28 steps that were searched afresh in both codes had the same sort of outcome, though in one a search found only a part of the path. Their r²SCAN+rVV10 barriers and other energies differed by a mean 0.018 eV (under 2%), and by at most 0.05 eV but for two reaction energies (0.13 and 0.28 eV), whose searches probably found different products. The other 2 weren't compared. RPBE has no dispersion term, so can put a state that dispersion binds, as it does a large adsorbed molecule, far too high. The methods' agreement is therefore also counted without it."], "members": [{"member": "to *Si (a back bond)", "r²SCAN+rVV10": -1.5, "HSE06-D3(BJ)": -1.32, "rev-vdW-DF2": -1.35, "RPBE": -0.33}, {"member": "to *SiCl (a dimer bond)", "r²SCAN+rVV10": -2.3, "HSE06-D3(BJ)": -2.11, "rev-vdW-DF2": -2.1, "RPBE": -1.04}], "agreement": {"margin": 0.03, "all methods but RPBE": {"on_each_member's_sign": {"agree": 2, "disagree": 0}, "on_each_pair's_order": {"agree": 1, "disagree": 0}}, "all methods": {"on_each_member's_sign": {"agree": 2, "disagree": 0}, "on_each_pair's_order": {"agree": 1, "disagree": 0}}, "HSE06-D3(BJ) against r²SCAN+rVV10": {"on_each_member's_sign": {"agree": 2, "disagree": 0}, "on_each_pair's_order": {"agree": 1, "disagree": 0}, "mean_difference": 0.185, "mean_absolute_difference_as_percent_of_the_mean_size": 9.7, "mean_absolute_difference_in_changes_between_members_as_percent_of_their_mean_size": 1.3}, "rev-vdW-DF2 against r²SCAN+rVV10": {"on_each_member's_sign": {"agree": 2, "disagree": 0}, "on_each_pair's_order": {"agree": 1, "disagree": 0}, "mean_difference": 0.175, "mean_absolute_difference_as_percent_of_the_mean_size": 9.2, "mean_absolute_difference_in_changes_between_members_as_percent_of_their_mean_size": 6.2}, "RPBE against r²SCAN+rVV10": {"on_each_member's_sign": {"agree": 2, "disagree": 0}, "on_each_pair's_order": {"agree": 1, "disagree": 0}, "mean_difference": 1.21, "mean_absolute_difference_as_percent_of_the_mean_size": 63.9, "mean_absolute_difference_in_changes_between_members_as_percent_of_their_mean_size": 11.2}}}]}